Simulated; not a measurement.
{"formula": "HfV2Al4", "space_group": "I4/mmm", "property": "orbital make-up of the electronic states", "method": {"name": "r²SCAN, with Löwdin's projections of the states", "program": "our DFT code", "known_error": "In our tests on 61 crystals, our DFT code and VASP agreed within 0.05 eV on a centre and 1 point on a share nine times in ten, but another choice of orbitals often changes a share by 10 to 60% of itself, and typically moves a centre by 0.1 eV, or by 0.3 for an early metal's d and 0.7 for a metal's p."}, "notes": ["Our DFT code projects the states on free atoms' orbitals, made orthogonal by Löwdin's method, and our own script averages over energy, so counts and shares are approximate.", "A shell's centre is the mean energy of the middle 80% of its filled states, over all its element's atoms, and its marks are the means around their 10% and 90% points. Its count includes its share of the bonds, so a formally empty shell has one too.", "Energies are from the Fermi level, and states are counted down to −17 eV. A shell may have gaps between its marks, so its centre is a mean and needn't be a level. Weight in a distant band can pull a mark far out, and the centre too.", "Densities of states are of both spins, and are converged to about 5%, except beside narrow peaks and in dips. Those at the Fermi level are averaged over about 0.1 eV, so beside a steep edge they take in its tail.", "The rest of the states lies in shells that aren't named, such as most elements' outer s, or in no orbital, as between the atoms. Most metals' empty p shells aren't projected on, so their neighbours' counts and shares take in part of that weight.", "These states are calculated without spin–orbit coupling, which would split Hf 5d."], "caution": "The crystal's structure or ground state is in some doubt; see the notes after the results.", "structure": {"cell": {"a": 6.549, "c": 5.156}, "sites": [["Hf", "2a", 0, 0, 0], ["V", "4d", 0, 0.5, 0.25], ["Al", "8h", 0.3033, 0.3033, 0]], "relaxed_in": "r²SCAN", "starting_structure": "a calculated one, made by putting other elements into a structure from the Materials Project or the Crystallography Open Database and relaxing it with the learned potential PET-OMat"}, "values": {"filled_shells": {"Hf 5d": {"electrons_per_atom": 3.2, "centre_eV": -2.09, "lower_mark_eV": -5.7, "upper_mark_eV": -0.4}, "V 3d": {"electrons_per_atom": 4.0, "centre_eV": -1.69, "lower_mark_eV": -3.8, "upper_mark_eV": -0.7}, "Al 3p": {"electrons_per_atom": 2.4, "centre_eV": -3.36, "lower_mark_eV": -7.1, "upper_mark_eV": -1.1}}, "states_at_the_fermi_level_per_eV_per_atom": 0.25, "mean_states_per_eV_per_atom_in_ranges_from_the_fermi_level": {"−1.5 to 0 eV": 0.72, "−0.3 to 0 eV": 0.22, "0 to 0.3 eV": 0.49, "0 to 1.5 eV": 0.55}, "shares_at_the_fermi_level_percent": {"Hf 5d": 39, "V 3d": 36, "Al 3p": 18, "the rest": 7}, "states_at_the_fermi_level_per_eV_per_atom_of_its_element": {"Hf 5d": 0.69, "V 3d": 0.32, "Al 3p": 0.078}}, "ground_state": {"method": "r²SCAN", "program": "our DFT code", "energy_above_hull_meV_per_atom": 0, "magnetic_order": "antiferromagnetic"}, "notes_on_the_results": {"notes": ["Within 1.5 eV of the Fermi level the density of states, per eV and atom and averaged over about 0.1 eV, is highest (1.27) at −1.30 eV. It stays above half of that from −2.73 to −0.53 eV, which reaches beyond those 1.5 eV. Within 1.5 eV of the Fermi level it is lowest (0.20) at −0.10 eV.", "The remaining notes are on the crystal's structure and ground state.", "Only some starts reach its moments, and DFT often gives such a metal moments that the real one lacks, so this one's may not be real."]}, "run_times": {"this_property": ["Our DFT code, r²SCAN single point with density of states (14 atoms, 252 k-points, 1,300-point k-mesh for the density of states, spin-polarised): 29 s on 16 vCPUs (AMD EPYC)."]}}